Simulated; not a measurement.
{"formula": "Zn3Ga2Al", "space_group": "P6_3/mmc", "property": "plasma frequency and Fermi velocity", "method": {"name": "r²SCAN", "program": "The DFT code and BoltzTraP2 26.3.1", "known_error": "In our tests on 28 metals, its plasma frequencies missed the measured ones by 13% in the median and were mostly too high, most of all in the magnets Fe and FeSn, at 1.7 and 2.6 times the measured."}, "notes": ["BoltzTraP2 interpolated the bands from 11968 irreducible k-points. The sums over the Fermi surface are at 300 K, without spin–orbit coupling. The plasma frequency is Drude's, unscreened. All electrons are taken to have one mean free path λ, which isn't calculated. Correlations that make electrons heavier are left out."], "structure": {"cell": {"a": 2.797, "c": 27.89}, "sites": [["Zn", "2a", 0, 0, 0], ["Zn", "4f", "1/3", "2/3", 0.1677], ["Ga", "4f", "1/3", "2/3", 0.5836], ["Al", "2b", 0, 0, 0.25]], "relaxed_in": "r²SCAN", "starting_structure": "a calculated one from the Alexandria database"}, "values": {"plasma_frequency_eV": 9.85, "rms_fermi_velocity_1e5_m_per_s": 13.6, "resistivity_times_mean_free_path_1e-16_ohm_m2": 7.45, "lowest_plasma_frequency_eV": 9.4, "highest_plasma_frequency_eV": 10.69, "resistivity_times_mean_free_path_along_best_axis_1e-16_ohm_m2": 7.32, "resistivity_times_mean_free_path_along_worst_axis_1e-16_ohm_m2": 7.51}, "ground_state": {"method": "r²SCAN", "program": "dft", "energy_above_hull_meV_per_atom": 95, "magnetic_order": "none"}, "notes_on_the_results": {"notes": ["The plasma frequency is 9.40 eV in the ab plane and 10.69 along c, with a root mean square of 9.85. On their own k-mesh, these sums have 0.32 states per eV and atom at the Fermi level.", "The resistivity times λ is 7.51 × 10⁻¹⁶ Ω m² in the ab plane and 7.32 along c, with a harmonic mean of 7.45."]}, "run_times": {"this_property": ["r²SCAN single point with band energies, 33 runs (12 atoms, 392 k-points): from 11 s (bands at 320 k-points) to 49 s (bands at 798 k-points) on 16 vCPUs, summing to 15 min.", "BoltzTraP2, band interpolation and Boltzmann transport, 5 runs (12 atoms): from 12 s (11 bands, 66 irreducible k-points) to 31 s (12 bands, 1,540 irreducible k-points) on 4 vCPUs (AMD EPYC), summing to 94 s.", "BoltzTraP2, band interpolation and Boltzmann transport, 2 runs (12 atoms, 12 bands): 3.1 min (4,512 irreducible k-points) and 17 min (11,968 irreducible k-points) on 32 vCPUs.", "Together these used 15 vCPU-hours."]}}